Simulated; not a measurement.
{"film": "Co", "face": "Co(0001)", "precursor": "Co(acac)3", "co_reactants": ["O2"], "abbreviations": {"Hacac": "acetylacetone (enol), C5H8O2", "acac": "acetylacetonate, C5H7O2"}, "about": "A calculated cycle of thermal atomic layer deposition (ALD), in growth on one face of the film itself, so it says nothing of nucleation on another material. Its values are calculated, and use a measurement only where they say so. The precursor and the process may never have been tried, and volatility wasn't calculated. * marks an adsorbed species, (g) a gas and (s) a solid. Formulas show which atoms are joined, and no multiple bonds.", "caveat": "In rev-vdW-DF2's tests of this slab with Cl, CO and an adatom, a finer k-mesh than the energies' moved an energy of adsorption by up to 0.02 eV (1.2%), a wider cell (where the site was the same) by 0.01 eV (0.7%), and more held layers by 0.02 eV (0.9%), where the percentages are of those energies' mean size. r²SCAN+rVV10 makes the clean slab a stronger magnet than rev-vdW-DF2 does (1.80 μB an atom against 1.67), and can stand apart on it: counted from CH₄ and H₂, it puts a C atom 0.67 eV higher, against at most 0.13 on the pure metals without spin.", "series": ["Thermal ALD on Co(0001) with O2, in which the metal's precursor changes", "Thermal ALD on Co(0001) from Co(acac)3, in which the co-reactant changes", "Thermal ALD from Co(acac)3 and O2, in which the film or its face changes"], "conditions": "Co(acac)3 at 10 Pa for 2 s, then O2 at 100 Pa for 10 s, each followed by 5 s in vacuum.", "method": {"slab": "The slab was cut from the crystal at rev-vdW-DF2's lattice (a = 2.478, c = 4.003 Å), and is 6.0 Å thick, with its lowest 50% of atoms held. It's a magnet in rev-vdW-DF2, with up to 1.7 μB on an atom, and the learned potentials that proposed its structures take no spin.", "dft": "Plane-wave PAW DFT in our DFT code. Each adsorbed fragment and each step was calculated alone on a slab about 11 to 14 Å wide. Learned potentials proposed poses and paths, and rev-vdW-DF2 gave the structures and the adsorbates' harmonic vibrations. r²SCAN+rVV10, optB88-vdW and RPBE are single points on those. optB88-vdW is close kin to rev-vdW-DF2, so their agreement shows little. RPBE has no dispersion, and can leave a molecule unbound on those structures, which acts as a false barrier to its landing, so its kinetics means little for bulky precursors.", "network": "The steps were listed by rule: the loss of each ligand, the scissions of small fragments, chosen transfers of H and of ligands, and the ways to volatile products. A step outside that list may be faster. A metal complex or silane that any of our cycles doses is taken only in the pose in which it lands, even where a step makes it on the face. Some have a form that is lower by 0.2 to about 2 eV, so such a step can be far too slow. A larger ligand breaks down only by the one or two routes that a rough search with the learned potential PET-MAD found easiest, and takes H in one order. That choice matters: for one Ru precursor, adding other cycles' carbon fragments cut the growth 7 to 600 times, and the precursor's own deposition thousands of times.", "rates": "Harmonic transition-state theory, on the adsorbates' own modes less a saddle's lowest, with those under 50 cm⁻¹ raised to that, and ideal gases with their full entropy. There's no tunnelling, and equivalent paths count once. Diffusion and a molecule's landing in its adsorbed state are assumed to have no barrier. An atom joins or leaves a solid, with no barrier, as a bare adatom. On a flat face a lone one usually lies well above the solid, so the last ligand may leave more easily at a real step or island. A metal atom can also do so with one of the face's O, as at a kink, and in a further run with one halogen. Either can give etching, which may or may not be real. Where DFT's layers of a compound film's own elements, or of Al or Zn, gather into islands, atoms also pass straight between those and the solids, which can speed etching as well as growth, though a step's values are a lone adatom's. Other atoms first have to leave theirs.", "simulation": "Our own mean-field rate equations, with 15 sites a nm² and nothing fitted to measurements, ran from the clean face for up to 100 cycles. Residues can go on building up for thousands, so even a growth that isn't marked as still changing may later fall, or stop. By-products never return, one with a metal, Si or B but no C or H leaves no faster than its vapour pressure in that functional allows (where it isn't also a reactant, and the calculated solids and 100 Pa of O2 can make it up; RPBE's is often many powers of ten above the others', and can give false etching), and the face keeps its structure. In a cycle, residues stay on top and block the face, and a solid that their chemical potentials favour is only noted. The precursor was also run by itself, on the steps that all its cycles on this face share, and once more with its metal's carbides, nitrides, oxides and phosphides free to grow and one atomic layer of the film within reach. Any carbon of its own can also become graphite, with no barrier, in a third such run, and in no other. In those three its own O, and its N except on a nitride, are crowded as its other fragments are. No other solid has a surface of its own, so the model can miss the growth of an oxide that ends a real window. The cycles ended sooner only where they repeated exactly, or were very slow to integrate. Any others are marked as still changing if their deposit varied by over 5% plus 0.005 atoms a nm² in the last 30, unless they swing. A swing's mean can depend on the time steps. Bare foreign adatoms that are under 1e-20 a site name no solid, unless the face also holds islands of them, or bare carbon chains.", "crowding": "A fragment's binding weakens as in DFT's layers of it, or of one with the same two or more atoms other than H, and steeply beyond the densest, which a small cell can make too sharp for a large ligand. Any other, and NH3, is raised by the layer's spreading pressure times its van der Waals footprint, and if it's volatile by at most its binding. Any attraction in DFT's layers is left out, unless single atoms gather into islands. A gas with a calculated vapour pressure counts as volatile above 1e-4 Pa, a sharp switch that can itself start or stop the growth. Only this cycle's own layers lend their curves, so another cycle on this face may crowd the same fragment differently. A molecule that may lie on top of the layer takes almost no room, so one that evaporates slowly can pile up past a layer. A metal complex's saddle is raised as its reactants are, and any other by the mean of its two sides. There are no hydrogen bonds between unlike species, so NH3 and H2O are hindered too much. In 5678 of our rev-vdW-DF2 calculations of a fragment or a saddle in a layer of another, made after this rule was chosen, the mean rise was 0.52 eV, and 0.80 eV by this rule, whose mean error was 0.50 eV (77% of the rises' mean size). 40% of those layers were of O, CO, Cl or F, and 75% on pure metals. A full layer can jam, since a step's products need their whole size in it, which can give a false lack of growth. Growth can be very sensitive to those sizes: making one residue 7% smaller cut one cycle's a hundredfold, and giving fragments that differ only in H their own sizes, in place of one, moved some onsets by over 200 K, in several functionals alike. The model also assumes that H crowds only H, that bare metal atoms crowd only each other, that a co-reactant's own O, N, halogen, Si, B, Al or Zn species crowd only each other (but for O beside a halide or oxide precursor), and that all the rest crowd each other. In DFT's layers those groups do crowd each other. The assumption stands in for a real layer's defects and for reactions on top of it, so the groups' amounts can add up to more than a real face holds. One further run has a single group. Where a layer was calculated in two cells, and its lone fragment binds more strongly in the wider one than in the narrower, that gain is left out, as is any smaller repulsion."}, "checks_against_measurements": ["This model missed our pass mark against published processes (70% of each outcome right, and temperatures within 50 K, better than guessing their median and 75% in order). So did an earlier version, whose cases guided its changes. It ran at its own doses, on flat faces, and is fitted to no case, but wasn't built blind to any. Growth counted, self-limited or not, at any temperature that the paper tried, unless one foreign solid stayed favoured. The figures are rev-vdW-DF2's. Its new cases are too few for a pass. Of 6 processes that grew the metal, it grew it in 3, but all of those are just old cases with one more dose. In 6 that grew an oxide or a nitride, it grew no metal, but nothing else either. For 7 precursors, its temperatures of decomposition were a mean 219 K from the published ones (42% of the absolute temperature; +162 K with its sign), or 120 K (23%; +40 K) if their carbon can become graphite, against 85 K for guessing their median. Many of the published ones are only upper bounds, and one is disputed. On the old cases, which are no test of the changes, it grew the metal in 19 of the 24 that did (RPBE in 4, and rev-vdW-DF2 in 2 if every adsorbate crowds every other), and wrongly in 3 of the 11 that didn't. It was off by 78 K (16%; +58 K) in 18 lowest reported temperatures of growth, against 47 K for guessing, and by 267 K (50%; +255 K) in 8 of decomposition, or 126 K (24%; +37 K) with graphite, against 86 K. Temperatures outside 50 to 650 °C count as those ends, and without graphite 9 of the 15 precursors didn't decompose below 650 °C. Most of the processes that grew the metal burn the ligands of Ru, Rh or Ir, and none confirms the model's growth from a chloride, or of a silicide or an aluminide.", "The model also missed our pass mark on published processes for Co, Cu, Ni, Pt, W and four nitrides, with no silicide or aluminide among them. They were listed beforehand, but the model was then changed after runs on closely related cycles, and a few weren't calculated. In rev-vdW-DF2 it grew the metal in 13 of 15 that did (7 if every adsorbate crowds every other, and 4 in RPBE), though two of those were only a Cu precursor's own decomposition. The count stayed at 13 until more of nitrogen's steps were added, which made it 14, but that came after these results had been seen, so the gain is no test. It grew the metal in just 2 of 12 more that had been set aside as poorer tests. It grew a conducting nitride in 2 of 10 that did, and only from 450 °C. Of 28 that gave an oxide, another nitride or nothing, it wrongly grew the conductor in 11 (4 with that crowding), and nothing in 14. With O₂ or O₃ as the only co-reactant, all 12 processes of Co, Cu, Ni and W really gave oxides, but it gave the metal in 7. It was off by a mean 122 K (23% of the absolute temperature; +89 K with its sign) in 11 lowest reported temperatures of growth, most of all on the nitrides, against 79 K for guessing their median. In 11 temperatures of decomposition, many only bounds and none on Cu or Ni, it was off by 264 K (51%; +264 K), or 135 K (26%; +84 K) with graphite, against 66 K. Those figures count as 650 °C the 2 that didn't grow below that, and the 7 that didn't decompose (1 with graphite).", "Against the tabulated enthalpies of 26 whole reactions of 12 precursors (halides, carbonyls and RuO₄), for each molecule of precursor, the mean absolute error was 1.57 eV (47% of the mean size) in rev-vdW-DF2, 1.59 (47%) in r²SCAN+rVV10, 1.94 (57%) in optB88-vdW and 1.76 (52%) in RPBE. Every one was too far uphill in every method, so the methods' spread doesn't show this error. VASP repeated three of them in all but RPBE, and was a further 0.05 to 0.36 eV uphill (2% to 13% of the error). In rev-vdW-DF2, 93 differences between them of over 0.3 eV (5.1 on average) were 15% off, and 95% had the right sign. So rev-vdW-DF2 missed our pass mark (0.5 eV and 15%). For 3 that burn two precursors' ligands, the mean absolute error was 5.53 eV (8.9% of the mean size) in rev-vdW-DF2, 4.46 (7.1%) in r²SCAN+rVV10, 5.67 (9.1%) in optB88-vdW and 4.88 (7.8%) in RPBE. So rev-vdW-DF2 missed our pass mark (the same).", "Against 15 barriers of small molecules on Ru, Rh, Ir and NiAl, derived from measurements (three are those of functionals that match molecular beams, one of them RPBE), the mean absolute error was 0.41 eV (46% of the mean size) in rev-vdW-DF2, 0.50 (55%) in r²SCAN+rVV10, 0.35 (39%) in optB88-vdW and 0.16 (18%) in RPBE. On average rev-vdW-DF2 put the 7 from the gas 0.56 eV (77%) too low, the 5 splittings on the surface 0.29 eV (31%) too low and the 3 recombinations 0.28 eV (22%) too high. In rev-vdW-DF2, 29 differences between them of over 0.2 eV (0.87 on average) were 58% off, and 86% had the right sign. So rev-vdW-DF2 missed our pass mark (0.2 eV and 25%, with differences under 50% off and 85% right in sign). RPBE met it. Trends between faces are barely tested. No measured case had a halogen, a precursor or a large ligand, or was on Mo or a silicide.", "Against 9 binding energies of H, O and small molecules on Ru, Rh and Ir, derived from measurements, the mean absolute error was 0.33 eV (29% of the mean size) in rev-vdW-DF2, 0.49 (43%) in r²SCAN+rVV10, 0.33 (29%) in optB88-vdW and 0.29 (25%) in RPBE. In rev-vdW-DF2, all of them were too strong. RPBE's error is mostly that of NH₃ and two alkanes, which it binds too weakly or not at all. In rev-vdW-DF2, 7 differences between them of over 0.2 eV (0.61 on average) were 25% off, and 100% had the right sign. So rev-vdW-DF2 missed our pass mark (0.2 eV and 25%, with differences under 50% off and 85% right in sign). Trends between faces are barely tested. No measured case had a halogen, a precursor or a large ligand, or was on Mo or a compound."], "this_network": {"fragments": 73, "steps": {"with a saddle": 126, "with no saddle on their lowest proposed path": 4, "with an estimated top": 9}, "layers": 11}, "how_steps_are_given": "Each functional's list is the reaction energy and the barrier (electronic, in eV), and log10 of the rate constant per second at 200, 300 and 400 °C. All are for the bare face, and count from reactants that lie apart, so crowding changes them. A rate is the constant times each reactant's coverage, and a landing's is for one site at its dose's pressure. The bonds and the prefactor are rev-vdW-DF2's, and the prefactor goes with the electronic barrier at 300 °C. The lists of fastest steps rank only scissions, chosen transfers and desorption, and not additions or most other reverse steps, which may be faster.", "cycle": {"simulation": "rev-vdW-DF2's at 325 °C", "outcome": "self-limited growth", "its last cycle's balance for each Co atom, to two figures, without traces but with side reactions, which an endless supply of gas can make huge": "Co(acac)3(g) + 11 O2(g) → Co(s) + 14 CO2(g) + 1.4 CO(g) + 10 H2(g) + 0.055 H2O(g)", "route": "One closed route along that cycle's net flows, for one unit of Co. Others run beside it, so its net reaction needn't be the balance.", "net": {"reaction": "Co(acac)3(g) + 12 O2(g) → Co(s) + 15 CO2(g) + 21/2 H2(g)", "electronic energy, and free energy at 200, 300 and 400 °C with each gas at 1 bar, in eV": {"rev-vdW-DF2": [-44.42, -53.49, -55.0, -56.54], "r²SCAN+rVV10": [-42.43, -51.5, -53.01, -54.55], "optB88-vdW": [-44.47, -53.54, -55.05, -56.59], "RPBE": [-45.52, -54.58, -56.1, -57.64]}, "agreement": "The functionals agree on the sign at 300 °C, where they differ by up to 3.09 eV, or 6% of its mean size.", "by_other_methods": {"about": "Enthalpy at 298 K, partly from measurement. The gases and the solid's free atoms are in each method, in Gaussians, with rev-vdW-DF2's vibrations. The atoms condense by their elements' measured enthalpies of sublimation (CRC Handbook, 2000), and a compound forms from its elements in rev-vdW-DF2. It has no spin–orbit coupling, whose lowering of a heavy atom would put deposition further downhill. No rate or simulation uses it. Against the tabulated enthalpies of 12 reductions of gaseous halides and oxides by H₂, the mean absolute error was 0.46 eV (20% of the mean size) in ωB97M-V, 0.55 (23%) in ωB97M(2) and 0.35 (15%) in CCSD(T). So ωB97M-V missed our pass mark (0.5 eV and 15%). On the 26 reactions by which the slabs' methods were checked, the mean absolute error was 0.72 eV (21% of the mean size) in ωB97M-V, 0.85 (25%) in ωB97M(2) and 0.32 (9.4%) in CCSD(T). On the 3 that burn ligands, the mean absolute error was 1.68 eV (2.7% of the mean size) in ωB97M-V, 1.68 (2.7%) in ωB97M(2) and 0.32 (2.1%) in CCSD(T) (on the 1 that gave a value). No scored case had Rh or Ir. The double hybrid ωB97M(2) can break down on Ni and Co complexes: it gives 4.0 eV for Ni(CO)4 → Ni + 4 CO, over twice CCSD(T)'s 1.9. No scored case had Co.", "enthalpy_at_25_°C_eV": {"ωB97M-V": -47.71, "ωB97M(2)": -47.55}}}, "doses": [{"dose": "Co(acac)3", "sum": "Co(acac)3(g) + 6 O* → Co(s) + 6 CO2(g) + 21/2 H2(g) + 9 C*", "steps": [{"step": "Co(acac)3(g) → Co(acac)3*", "rev-vdW-DF2": [-2.61, 0.0, 3.6, 3.6, 3.6], "r²SCAN+rVV10": [-3.41, 0.0, 3.6, 3.6, 3.6], "optB88-vdW": [-2.55, 0.0, 3.6, 3.6, 3.6], "RPBE": [1.96, 1.96, -24.6, -21.2, -18.7]}, {"step": "Co(acac)3* → Co(acac)2* + acac*", "note": "Its lowest proposed path only rose, with no saddle, so the barrier is a lower bound for that path.", "rev-vdW-DF2": [-0.54, 0.28, 9.9, 10.4, 10.7], "r²SCAN+rVV10": [-0.17, 0.4, 8.6, 9.3, 9.8], "optB88-vdW": [-0.4, 0.27, 10.0, 10.5, 10.8], "RPBE": [-0.06, 0.15, 11.2, 11.5, 11.7], "log10_prefactor": 12.8}, {"step": "Co(acac)2* → Co(CH3C(O)CHC(CH2)O)(acac)* + H*", "rev-vdW-DF2": [-0.37, 0.32, 10.5, 10.9, 11.2], "r²SCAN+rVV10": [-0.37, 0.38, 9.9, 10.4, 10.7], "optB88-vdW": [-0.29, 0.43, 9.4, 10.0, 10.4], "RPBE": [-0.11, 0.6, 7.6, 8.5, 9.1], "bonds_at_the_saddle": "C–H 1.46 Å", "log10_prefactor": 13.7}, {"step": "Co(CH3C(O)CHC(CH2)O)(acac)* → Co(acac)* + CH3C(O)CHC(CH2)O*", "note": "Its lowest proposed path only rose, with no saddle, so the barrier is a lower bound for that path.", "rev-vdW-DF2": [0.42, 0.75, 6.0, 7.2, 8.1], "r²SCAN+rVV10": [0.27, 0.29, 10.9, 11.3, 11.6], "optB88-vdW": [0.57, 0.84, 5.0, 6.5, 7.5], "RPBE": [0.26, 0.73, 6.1, 7.4, 8.2], "log10_prefactor": 13.8}, {"step": "Co(acac)* → Co(CH3C(O)CHC(CH2)O)* + H*", "rev-vdW-DF2": [-0.4, 0.44, 9.1, 9.8, 10.3], "r²SCAN+rVV10": [-0.47, 0.38, 9.8, 10.4, 10.8], "optB88-vdW": [-0.26, 0.45, 9.0, 9.7, 10.2], "RPBE": [-0.11, 0.32, 10.4, 10.9, 11.2], "bonds_at_the_saddle": "C–H 1.44 Å", "log10_prefactor": 13.7}, {"step": "Co(CH3C(O)CHC(CH2)O)* → Co* + CH3C(O)CHC(CH2)O*", "rev-vdW-DF2": [0.38, 0.68, 4.9, 6.2, 7.1], "r²SCAN+rVV10": [0.38, 0.38, 8.3, 9.0, 9.5], "optB88-vdW": [0.34, 0.62, 5.5, 6.7, 7.5], "RPBE": [0.35, 0.68, 4.8, 6.1, 7.0], "bonds_at_the_saddle": "Co–O 2.65 Å", "log10_prefactor": 12.1}, {"step": "acac* → CH3C(O)CHC(CH2)O* + H*", "rev-vdW-DF2": [-0.12, 0.85, 5.8, 7.1, 8.1], "r²SCAN+rVV10": [-0.06, 0.93, 4.9, 6.4, 7.5], "optB88-vdW": [0.0, 0.94, 4.8, 6.3, 7.4], "RPBE": [0.15, 1.02, 3.9, 5.6, 6.8], "bonds_at_the_saddle": "C–H 1.54 Å", "log10_prefactor": 14.6}, {"step": "CH3C(O)CHC(CH2)O* → CH2C(O)CHC(CH2)O* + H*", "times": "3", "rev-vdW-DF2": [-0.13, 0.78, 6.0, 7.2, 8.1], "r²SCAN+rVV10": [-0.29, 0.96, 4.1, 5.7, 6.8], "optB88-vdW": [-0.01, 0.84, 5.4, 6.7, 7.7], "RPBE": [0.14, 0.9, 4.7, 6.2, 7.2], "bonds_at_the_saddle": "C–H 1.51 Å", "log10_prefactor": 14.1}, {"step": "CH2C(O)CHC(CH2)O* → CH2C(O)CHC(CH)O* + H*", "times": "3", "rev-vdW-DF2": [0.21, 0.79, 6.2, 7.5, 8.4], "r²SCAN+rVV10": [0.13, 0.98, 4.2, 5.8, 7.0], "optB88-vdW": [0.27, 0.86, 5.5, 6.9, 7.8], "RPBE": [0.32, 0.91, 4.9, 6.4, 7.5], "bonds_at_the_saddle": "C–H 1.76 Å", "log10_prefactor": 14.5}, {"step": "CH2C(O)CHC(CH)O* → CH2C(O)CHC(C)O* + H*", "times": "3", "rev-vdW-DF2": [0.07, 0.61, 7.7, 8.7, 9.4], "r²SCAN+rVV10": [0.25, 0.79, 5.8, 7.1, 8.0], "optB88-vdW": [0.12, 0.66, 7.1, 8.2, 9.0], "RPBE": [0.15, 0.7, 6.7, 7.8, 8.7], "bonds_at_the_saddle": "C–H 1.65 Å", "log10_prefactor": 14.0}, {"step": "CH2C(O)CHC(C)O* → CC(O)CHCO* + CH2*", "times": "3", "rev-vdW-DF2": [0.73, 0.98, 3.9, 5.6, 6.8], "r²SCAN+rVV10": [1.36, 1.36, -0.2, 2.2, 3.9], "optB88-vdW": [0.77, 1.02, 3.5, 5.2, 6.5], "RPBE": [0.57, 1.0, 3.7, 5.4, 6.6], "bonds_at_the_saddle": "C–C 2.04 Å", "log10_prefactor": 14.2}, {"step": "CC(O)CHCO* → OCCHCO* + C*", "times": "3", "rev-vdW-DF2": [-0.1, 0.62, 6.8, 7.9, 8.6], "r²SCAN+rVV10": [0.21, 0.81, 4.8, 6.2, 7.2], "optB88-vdW": [-0.12, 0.62, 6.8, 7.9, 8.6], "RPBE": [0.04, 0.74, 5.5, 6.8, 7.7], "bonds_at_the_saddle": "C–C 1.92 Å", "log10_prefactor": 13.3}, {"step": "OCCHCO* → CHCO* + CO*", "times": "3", "rev-vdW-DF2": [-0.78, 0.45, 9.2, 10.0, 10.6], "r²SCAN+rVV10": [-0.72, 0.51, 8.6, 9.5, 10.1], "optB88-vdW": [-0.73, 0.47, 8.9, 9.8, 10.4], "RPBE": [-0.91, 0.27, 11.1, 11.5, 11.9], "bonds_at_the_saddle": "C–C 1.73 Å", "log10_prefactor": 13.9}, {"step": "CHCO* → CO* + CH*", "times": "3", "rev-vdW-DF2": [-0.47, 0.44, 8.9, 9.7, 10.2], "r²SCAN+rVV10": [-0.01, 0.66, 6.5, 7.7, 8.5], "optB88-vdW": [-0.53, 0.42, 9.1, 9.8, 10.3], "RPBE": [-0.51, 0.37, 9.6, 10.3, 10.7], "bonds_at_the_saddle": "C–C 1.76 Å", "log10_prefactor": 13.5}, {"step": "CO* + O* → CO2*", "times": "6", "rev-vdW-DF2": [1.2, 1.43, -2.2, 0.5, 2.4], "r²SCAN+rVV10": [1.07, 1.16, 0.7, 2.8, 4.4], "optB88-vdW": [1.15, 1.41, -2.0, 0.6, 2.5], "RPBE": [0.49, 1.3, -0.8, 1.6, 3.3], "bonds_at_the_saddle": "O–C 1.59 Å", "log10_prefactor": 13.0}, {"step": "CO2* → CO2(g)", "times": "6", "rev-vdW-DF2": [0.16, 0.16, 12.5, 12.6, 12.7], "r²SCAN+rVV10": [0.23, 0.23, 11.7, 12.0, 12.1], "optB88-vdW": [0.21, 0.21, 11.9, 12.1, 12.3], "RPBE": [-0.07, 0.0, 13.0, 13.1, 13.1], "log10_prefactor": 14.0}, {"step": "CH2* → CH* + H*", "times": "3", "rev-vdW-DF2": [-0.38, 0.19, 11.6, 11.9, 12.1], "r²SCAN+rVV10": [-0.24, 0.37, 9.7, 10.3, 10.7], "optB88-vdW": [-0.37, 0.22, 11.3, 11.6, 11.8], "RPBE": [-0.31, 0.25, 11.0, 11.4, 11.6], "bonds_at_the_saddle": "C–H 1.58 Å", "log10_prefactor": 13.5}, {"step": "CH* → C* + H*", "times": "6", "rev-vdW-DF2": [0.28, 1.03, 3.3, 5.1, 6.3], "r²SCAN+rVV10": [0.4, 1.22, 1.3, 3.4, 4.9], "optB88-vdW": [0.33, 1.09, 2.7, 4.5, 5.9], "RPBE": [0.44, 1.2, 1.6, 3.6, 5.1], "bonds_at_the_saddle": "C–H 1.66 Å", "log10_prefactor": 14.2}, {"step": "2 H* → H2*, with no saddle by assumption", "times": "21/2", "note": "Many starts of H2* fell apart as they relaxed on the learned potential PET-MAD, so the simulation lets it split and rejoin with no saddle, beside any path that has one. DFT didn't test that.", "reaction_energy_eV": {"rev-vdW-DF2": 0.81, "r²SCAN+rVV10": 0.94, "optB88-vdW": 0.78, "RPBE": 0.78}}, {"step": "H2* → H2(g)", "times": "21/2", "rev-vdW-DF2": [0.29, 0.29, 11.6, 12.0, 12.3], "r²SCAN+rVV10": [0.34, 0.34, 11.0, 11.6, 11.9], "optB88-vdW": [0.22, 0.22, 12.4, 12.7, 12.9], "RPBE": [0.02, 0.02, 13.0, 13.1, 13.1], "log10_prefactor": 14.6}, {"step": "Co* → Co(s)", "reaction_energy_eV": {"rev-vdW-DF2": -1.03, "r²SCAN+rVV10": -0.95, "optB88-vdW": -0.98, "RPBE": -0.94}}]}, {"dose": "O2", "sum": "12 O2(g) + 9 C* → 9 CO2(g) + 6 O*", "steps": [{"step": "O2(g) → O2*", "times": "12", "rev-vdW-DF2": [-0.83, 0.0, 5.2, 5.1, 5.1], "r²SCAN+rVV10": [-0.85, 0.0, 5.2, 5.1, 5.1], "optB88-vdW": [-0.87, 0.0, 5.2, 5.1, 5.1], "RPBE": [-0.15, 0.0, 3.5, 3.3, 3.3]}, {"step": "O2* → 2 O*, with no saddle by assumption", "times": "12", "note": "Many starts of O2* fell apart as they relaxed on the learned potential PET-MAD, so the simulation lets it split and rejoin with no saddle, beside any path that has one. DFT didn't test that.", "reaction_energy_eV": {"rev-vdW-DF2": -4.69, "r²SCAN+rVV10": -4.82, "optB88-vdW": -4.71, "RPBE": -4.36}}, {"step": "C* + O* → CO*", "times": "9", "rev-vdW-DF2": [-0.54, 1.74, -5.0, -1.8, 0.5], "r²SCAN+rVV10": [-0.79, 1.6, -3.5, -0.6, 1.5], "optB88-vdW": [-0.55, 1.76, -5.2, -1.9, 0.4], "RPBE": [-0.97, 1.66, -4.1, -1.0, 1.1], "bonds_at_the_saddle": "C–O 1.80 Å", "log10_prefactor": 13.5}, {"step": "CO* + O* → CO2*", "times": "9", "values": "as above"}, {"step": "CO2* → CO2(g)", "times": "9", "values": "as above"}]}]}, "competing_reactions": {"fastest_steps_of_each_reactant_and_ligand": {"Co(acac)3*": [{"step": "Co(acac)3* → Co(CH3C(O)CHC(CH2)O)(acac)2* + H*, with no saddle by assumption", "note": "Many starts of Co(acac)3* fell apart as they relaxed on the learned potential PET-MAD, so the simulation lets it split and rejoin with no saddle, beside any path that has one. DFT didn't test that.", "reaction_energy_eV": {"rev-vdW-DF2": -0.24, "r²SCAN+rVV10": -0.44, "optB88-vdW": -0.18, "RPBE": -0.1}}, {"step": "Co(acac)3* → Co(acac)2* + acac*", "values": "as above"}, {"step": "Co(acac)3* → Co(CH3C(O)CHC(CH2)O)(acac)2* + H*", "rev-vdW-DF2": [-0.24, 0.61, 7.1, 8.0, 8.7], "r²SCAN+rVV10": [-0.44, 0.97, 3.2, 4.8, 6.0], "optB88-vdW": [-0.18, 0.68, 6.4, 7.5, 8.2], "RPBE": [-0.1, 0.85, 4.5, 5.9, 6.9], "bonds_at_the_saddle": "C–H 1.46 Å", "log10_prefactor": 13.4}, {"step": "Co(acac)3* → Co(acac)3(g)", "rev-vdW-DF2": [2.61, 2.61, -7.3, -2.3, 1.2], "r²SCAN+rVV10": [3.41, 3.41, -15.9, -9.4, -4.8], "optB88-vdW": [2.55, 2.55, -6.7, -1.8, 1.6], "RPBE": [-1.96, 0.0, 13.0, 13.1, 13.1], "log10_prefactor": 20.6}], "O2*": [{"step": "O2* → 2 O*", "note": "Its lowest proposed path had no saddle. Any further barrier is the height of a pose on that path over the lowest one.", "rev-vdW-DF2": [-4.69, 0.0, 13.0, 13.1, 13.1], "r²SCAN+rVV10": [-4.82, 0.0, 13.0, 13.1, 13.1], "optB88-vdW": [-4.71, 0.0, 13.0, 13.1, 13.1], "RPBE": [-4.36, 0.0, 13.0, 13.1, 13.1], "log10_prefactor": 13.1}, {"step": "O2* → O2(g)", "rev-vdW-DF2": [0.83, 0.83, 7.4, 8.8, 9.8], "r²SCAN+rVV10": [0.85, 0.85, 7.2, 8.7, 9.7], "optB88-vdW": [0.87, 0.87, 7.0, 8.5, 9.5], "RPBE": [0.15, 0.15, 13.0, 13.1, 13.1], "log10_prefactor": 16.1}], "acac*": [{"step": "acac* → CH3C(O)CHC(CH2)O* + H*", "values": "as above"}, {"step": "acac* + O* → CH3C(O)CHC(CH2)O* + OH*", "rev-vdW-DF2": [0.19, 1.08, 3.0, 4.8, 6.1], "r²SCAN+rVV10": [0.07, 1.05, 3.3, 5.0, 6.2], "optB88-vdW": [0.29, 1.1, 2.8, 4.6, 5.9], "RPBE": [0.4, 1.11, 2.6, 4.5, 5.8], "bonds_at_the_saddle": "C–H 1.50 Å, H–O 1.15 Å", "log10_prefactor": 14.3}]}, "the_precursor_alone": {"about": "One dose and purge of the precursor on the clean face at 400 °C, in rev-vdW-DF2's simulation.", "gases_given_off_less_taken_up_per_nm2": {"H2(g)": 14, "CO(g)": 7.7, "Co(acac)3(g)": -1.3, "CO2(g)": 0.089}, "left_on_each_nm2": {"C*": 12, "C2*": 0.11}, "one_of_its_routes": "Co(acac)3(g) → Co(s) + 6 CO(g) + 21/2 H2(g) + 9 C*", "steps": [{"step": "Co(acac)3(g) → Co(acac)3*", "values": "as above"}, {"step": "Co(acac)3* → Co(acac)2* + acac*", "values": "as above"}, {"step": "Co(acac)2* → Co(CH3C(O)CHC(CH2)O)(acac)* + H*", "values": "as above"}, {"step": "Co(CH3C(O)CHC(CH2)O)(acac)* → Co(acac)* + CH3C(O)CHC(CH2)O*", "values": "as above"}, {"step": "Co(acac)* → Co(CH3C(O)CHC(CH2)O)* + H*", "values": "as above"}, {"step": "Co(CH3C(O)CHC(CH2)O)* → Co* + CH3C(O)CHC(CH2)O*", "values": "as above"}, {"step": "acac* → CH3C(O)CHC(CH2)O* + H*", "values": "as above"}, {"step": "CH3C(O)CHC(CH2)O* → CH2C(O)CHC(CH2)O* + H*", "times": "3", "values": "as above"}, {"step": "CH2C(O)CHC(CH2)O* → CH2C(O)CHC(CH)O* + H*", "times": "3", "values": "as above"}, {"step": "CH2C(O)CHC(CH)O* → CH2C(O)CHC(C)O* + H*", "times": "3", "values": "as above"}, {"step": "CH2C(O)CHC(C)O* → CC(O)CHCO* + CH2*", "times": "3", "values": "as above"}, {"step": "CC(O)CHCO* → OCCHCO* + C*", "times": "3", "values": "as above"}, {"step": "OCCHCO* → CHCO* + CO*", "times": "3", "values": "as above"}, {"step": "CHCO* → CO* + CH*", "times": "3", "values": "as above"}, {"step": "CO* → CO(g)", "times": "6", "rev-vdW-DF2": [1.79, 1.79, -2.8, 0.4, 2.6], "r²SCAN+rVV10": [1.69, 1.69, -1.8, 1.2, 3.3], "optB88-vdW": [1.71, 1.71, -2.0, 1.0, 3.2], "RPBE": [1.22, 1.22, 3.2, 5.3, 6.8], "log10_prefactor": 16.1}, {"step": "CH2* → CH* + H*", "times": "3", "values": "as above"}, {"step": "CH* → C* + H*", "times": "6", "values": "as above"}, {"step": "2 H* → H2*, with no saddle by assumption", "times": "21/2", "values": "as above"}, {"step": "H2* → H2(g)", "times": "21/2", "values": "as above"}, {"step": "Co* → Co(s)", "values": "as above"}]}, "by_thermodynamics": {"about": "Each reactant's most favourable overall reaction by itself or with the film, whatever its rate, among the calculated solids and this network's gases, by rev-vdW-DF2's free energy at 300 °C.", "Co(acac)3": {"reaction": "Co(acac)3(g) → Co(s) + 27/4 C(s) + 3 CO2(g) + 21/4 CH4(g)", "electronic energy, and free energy at 200, 300 and 400 °C with each gas at 1 bar, in eV": {"rev-vdW-DF2": [-3.37, -8.51, -9.47, -10.42], "r²SCAN+rVV10": [-2.88, -8.03, -8.99, -9.93], "optB88-vdW": [-3.19, -8.34, -9.3, -10.24], "RPBE": [-4.44, -9.58, -10.55, -11.49]}, "agreement": "The functionals agree on the sign at 300 °C, where they differ by up to 1.56 eV, or 16% of its mean size."}, "O2": {"reaction": "3/2 Co(s) + O2(g) → 1/2 Co3O4(s)", "electronic energy, and free energy at 200, 300 and 400 °C with each gas at 1 bar, in eV": {"rev-vdW-DF2": [-4.09, -3.09, -2.89, -2.7], "r²SCAN+rVV10": [-5.02, -4.02, -3.82, -3.63], "optB88-vdW": [-4.46, -3.46, -3.26, -3.07], "RPBE": [-3.03, -2.03, -1.83, -1.63]}, "agreement": "The functionals agree on the sign at 300 °C, where they differ by up to 1.99 eV, or 67% of its mean size."}}, "decomposition_in_the_gas": {"method": "Single points in Gaussian bases in our DFT code, on PBE0-D3(BJ) structures, for the single steps that a search with the learned potential OrbMol-v2 found likeliest. Saddles have transition-state theory's rates, and bonds that break without one a ceiling, from rejoining at every collision. The rates are for 10 Pa of the vapour in 100 Pa of N2, and are forward ones alone, so less is lost where the products rejoin. Surfaces, chains and routes of several steps aren't counted, and can be far faster. Against 5 measured rates of silanes' and aluminium alkyls' eliminations at high pressure, the rates were off by a mean factor of 18.1 in ωB97M-V, 19.8 in PBE0-D3(BJ) and 86.0 in r²SCAN-D4. As free-energy barriers, in ωB97M-V, 8 differences between them of over 0.2 eV (0.68 on average) were 29% off, and 100% had the right sign. So ωB97M-V missed our pass mark (tenfold, with differences under 50% off and 85% right in sign). No transition metal's rate was checked, nor the slowing at low pressure. These rates aren't in the simulation.", "Co(acac)3": {"fastest_at_400_°C": "Co(acac)3 → Co(acac)2 + acac", "doubts": ["Some of these results are doubtful; see the notes after them."], "log10 of a ceiling on the calculated channels' forward rate per second at 200, 300 and 400 °C": {"ωB97M-V": [3.7, 6.5, 6.8], "PBE0-D3(BJ)": [6.1, 6.8, 6.8], "r²SCAN-D4": [-4.1, 0.7, 4.1], "ωB97M(2)": [-4.9, 0.1, 3.5]}, "notes_on_the_results": {"doubts": ["The fastest channel, Co(acac)3 → Co(acac)2 + acac, needs a change of spin, so its real rate may be lower by many powers of ten."]}}, "O2": {"fastest_at_400_°C": "O2 → 2 O", "log10 of a ceiling on the calculated channels' forward rate per second at 200, 300 and 400 °C": {"ωB97M-V": [-48.3, -38.7, -32.0], "PBE0-D3(BJ)": [-49.1, -39.4, -32.5], "r²SCAN-D4": [-51.4, -41.2, -34.1], "ωB97M(2)": [-47.9, -38.4, -31.7], "CCSD(T)": [-45.8, -36.6, -30.2]}}}}, "simulated_growth": {"about": "Simulated every 25 °C. Growth is the metal's atoms a nm² in the last cycle, and counts from 0.15. It's unlimited, as in chemical vapour deposition, if it's over 30 or if a dose of the precursor by itself still deposits over a quarter as much after 200 to 1,900 s of it, on the shared steps, which lack any traps or routes that this cycle's add. That deposit may then still be changing, by tenfold or more. What one reactant deposits otherwise is named at about that share, and etching is a net loss of the metal. Such rates assume an endless supply of gas. Self-limited growth needn't be saturated, since the cycle may clear the residues that stop a reactant by itself. A window is where growth is self-limited, the metal's share of the deposit is within 9 at.% of the film's, the precursor doesn't go on depositing with its residues, and no foreign solid is named. One is named only if it's favoured at the end of every dose (in unlimited growth, of the precursor's), among the elements and the incomplete set of compounds, nearly all binary, that were calculated. The face also has to hold over one atom a nm² of each of its foreign elements, even if only in whole ligands, so a solid may be favoured within a window too. Of several, the one that gains most for each of its atoms is named, though another may be more stable. All four functionals put every checked deposition from a halide, a carbonyl or RuO4 too far uphill, by about half of its enthalpy's mean size, so a lack of growth, or etching, may be false even where they agree.", "doubt": "With O2 or O3 alone, all 12 checked published processes of Co, Cu, Ni and W gave oxides, which can't grow in these cycles, so the growth of metallic Co is probably false. With no Hubbard U, rev-vdW-DF2 forms CoO from its elements with a static energy of -1.58 eV, 32% less in size than r²SCAN+rVV10's -2.33, so it may miss an oxide. As the precursor lands, a ligand already lets go of much of its hold on the metal, so its binding includes that, and its first barriers aren't those of the whole molecule. Whether a search finds such a form is partly chance, and can make similar precursors' binding differ by over 2 eV. The precursor's carbon has no sink in the model's main runs, so any that stays shuts the face, and limits the growth by assumption. A lack of deposition by the precursor alone, or a window's upper end, is therefore no sign that it's stable. In the other limit, if its carbon can also become graphite with no barrier, which may be too easy, the precursor alone first goes on depositing at 175 °C in rev-vdW-DF2. Only bare C atoms and chains become graphite, so any other fragments can jam the face, and delay that by over 100 K. CoO leaves as fast as its vapour pressure in the model allows at 650 °C in RPBE. That rate is an upper bound, and the pressure can be several powers of ten off, so any etching, onset or end of growth there is unsure. Near or below the simulated amounts of C*, DFT's layers rebuild the face or react, so their saturation is unsure, and a real face may go on reacting. Whether rev-vdW-DF2 has a window rests on which adsorbates are assumed to crowd each other.", "rev-vdW-DF2": {"outcomes": {"50 to 200 °C": "no growth of Co, with solid Co3O4 favoured", "225 to 650 °C": "self-limited growth"}, "°C": [100, 150, 200, 250, 300, 350, 400], "Co in a cycle": [0, 0, 0, 1.6, 1.6, 1.5, 1.6], "Co from the precursor alone, with no sink for its carbon": [0, 0.0053, 0, 0, 0, 0, 0], "Co from the precursor alone, if its residues can form solids, and its carbon graphite, with no barrier": [0, 0.031, 1.4, 28, 280, 1900, 8900], "C left in broken ligands by its first dose": [12, 11, 11, 14, 13, 12, 12], "at_200_°C_where_the_cycles_give_no_growth": {"left_on_each_nm2": {"O*": 16, "CoO(acac)*": 2.6}}}, "r²SCAN+rVV10": {"outcomes": {"50 to 275 °C": "no growth of Co, with solid Co3O4 favoured", "300 to 350 °C": "self-limited growth, with solid Co3O4 favoured", "375 to 650 °C": "self-limited growth"}, "°C": [100, 150, 200, 250, 300, 350, 400], "Co in a cycle": [0, 0, 0, 0, 1.1, 1.1, 1.3], "Co from the precursor alone, with no sink for its carbon": [0.014, 0.0075, 0, 0, 0, 0, 0], "Co from the precursor alone, if its residues can form solids, and its carbon graphite, with no barrier": [0.014, 0.025, 0.29, 2.1, 17, 21, 8.3], "C left in broken ligands by its first dose": [5.4, 10, 12, 12, 11, 10, 9.0], "at_275_°C_where_the_cycles_give_no_growth": {"left_on_each_nm2": {"O*": 19, "CoO(acac)*": 1.4, "Co(CH3C(O)CHC(CH2)O)(acac)2*": 0.48}, "most_limiting_step": "The face is still slowly filling with O, of which the doses remove less than they bring."}}, "optB88-vdW": {"outcomes": {"50 to 225 °C": "no growth of Co, with solid Co3O4 favoured", "250 °C": "self-limited growth, with solid Co3O4 favoured", "275 to 650 °C": "self-limited growth"}, "°C": [100, 150, 200, 250, 300, 350, 400], "Co in a cycle": [0, 0, 0, 1.2, 1.4, 1.5, 1.6], "Co from the precursor alone, with no sink for its carbon": [0, 0, 0, 0, 0, 0, 0], "Co from the precursor alone, if its residues can form solids, and its carbon graphite, with no barrier": [0.0068, 0.15, 5.7, 88, 420, 65, 2.2], "C left in broken ligands by its first dose": [11, 11, 12, 12, 11, 10, 12], "at_225_°C_where_the_cycles_give_no_growth": {"left_on_each_nm2": {"O*": 16, "CoO(acac)*": 2.6}}}, "RPBE": {"outcomes": {"50 to 525 °C": "no growth of Co, with solid Co3O4 favoured", "550 to 650 °C": "no growth of Co"}, "°C": [100, 150, 200, 250, 300, 350, 400], "Co in a cycle": [0, 0, 0, 0, 0, 0, 0], "Co from the precursor alone, with no sink for its carbon": [0, 0, 0, 0, 0, 0, 0], "Co from the precursor alone, if its residues can form solids, and its carbon graphite, with no barrier": [0, 0, 0, 0, 0, 0, 0], "C left in broken ligands by its first dose": [0, 0, 0, 0, 0, 0, 0], "at_400_°C_where_the_cycles_give_no_growth": {"left_on_each_nm2": {"O*": 9.9}}}, "rev-vdW-DF2, if every adsorbate crowds every other": {"50 to 75 °C": "no growth of Co, with solid C favoured", "100 to 650 °C": "no growth of Co, with solid Co3O4 favoured"}}, "one_simulated_cycle": {"about": "Cycle 3 of rev-vdW-DF2's simulation at 325 °C, on each nm². Only the largest amounts are given.", "doses": [{"dose": "Co(acac)3", "gases_given_off_less_taken_up": {"H2(g)": 16, "CO2(g)": 8.3, "CO(g)": 2.2, "Co(acac)3(g)": -1.6, "H2O(g)": 0.087}, "left_after_its_purge": {"C*": 13, "O*": 4.7, "C2*": 0.066}}, {"dose": "O2", "gases_given_off_less_taken_up": {"O2(g)": -18, "CO2(g)": 13}, "left_after_its_purge": {"O*": 14}}]}, "simulated_window_up_to_400_°C": {"rev-vdW-DF2": "225 to 400 °C", "r²SCAN+rVV10": "375 to 400 °C", "optB88-vdW": "275 to 400 °C", "RPBE": "none", "agreement": "The functionals disagree on whether there is one.", "rev-vdW-DF2, if every adsorbate crowds every other": "none", "what the precursor's own deposition leaves of each window if its carbon can also become graphite with no barrier": {"rev-vdW-DF2": "none", "r²SCAN+rVV10": "none", "optB88-vdW": "none"}, "caveat": "Within rev-vdW-DF2's window, a long dose of the precursor by itself favours solid C. It might go on decomposing on that solid, which the model can't show, so a real window may end far lower.", "solids_within_a_cycle": "At 325 °C rev-vdW-DF2 favours solid C after Co(acac)3, by 0.75 eV an atom; and Co3O4 after O2, by 0.71 eV an atom. The model keeps such atoms on top, for another dose to remove, so a real film may be less pure, or that solid.", "self-limited growth, without the window's other conditions": {"rev-vdW-DF2": "225 to 400 °C", "r²SCAN+rVV10": "300 to 400 °C", "optB88-vdW": "250 to 400 °C", "RPBE": "none"}}}